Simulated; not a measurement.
{"formula": "TlPdRhF6", "space_group": "P312", "property": "Bader charges", "method": {"name": "r²SCAN, with Bader's analysis of the density", "program": "our DFT code", "known_error": "In our tests on over 100 crystals, our DFT code's and VASP's mean charges of an element differed by 0.01 e in the median, and by about 0.3 e at most, in perchlorates, where our DFT code's match a calculation with all the electrons."}, "notes": ["A Bader charge is not an oxidation state: in a salt it's usually smaller, and in an alloy it also counts how the atoms share the space.", "Our own script averages the atoms' charges, and gives any maximum of the density on a bond between two like atoms of a non-metal or metalloid to those atoms.", "The values leave out spin–orbit coupling.", "The remaining notes are on the crystal's structure and ground state.", "r²SCAN can choose the wrong magnetic order, or give one to a crystal that really has none."], "caution": "The crystal's structure or ground state is in some doubt; see the notes after the results.", "structure": {"cell": {"a": 5.55, "c": 5.955}, "sites": [["Tl", "1a", 0, 0, 0], ["Pd", "1d", "1/3", "2/3", 0.5], ["Rh", "1f", "2/3", "1/3", 0.5], ["F", "6l", 0.3745, 0.0278, 0.6837]], "relaxed_in": "r²SCAN", "starting_structure": "a calculated one from the Alexandria database"}, "values": {"mean_charges_e": {"Tl": 0.95, "Pd": 1.3, "Rh": 1.66, "F": -0.65}, "mean_basin_volumes_Å3": {"Tl": 31.7, "Pd": 15.8, "Rh": 12.1, "F": 15.0}}, "ground_state": {"method": "r²SCAN", "program": "our DFT code", "energy_above_hull_meV_per_atom": 26, "magnetic_order": "antiferromagnetic"}, "notes_on_the_results": {"notes": ["The basins leave out 6% of the cell, where the density is under 0.001 electrons per bohr³.", "The remaining notes are on the crystal's structure and ground state.", "Without a U, the gap in r²SCAN of a compound with moments on an open d shell can be several times too narrow."]}, "run_times": {"this_property": ["Our DFT code, r²SCAN single point with Bader charges (18 atoms, 196 k-points, spin-polarised): 28 s on 16 vCPUs (Intel Xeon)."]}}